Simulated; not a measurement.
{"step": "Al(C2H5)3* + ZrCpCl3* → Al(C2H5)3Cl* + ZrCpCl2*", "abbreviations": {"Cp": "cyclopentadienyl, C5H5"}, "face": "D0₂₃-ZrAl₃(110)", "about": "Part of a network of reactions for the thermal atomic layer deposition of ZrAl3 on itself. The slab was cut from the crystal at rev-vdW-DF2's lattice (a = 4.007, c = 17.296 Å), and is 8.6 Å thick, with its lowest 57% of atoms held and Al outermost. In rev-vdW-DF2 it had the lowest surface energy of 26 endings of 5 low-index faces that aren't polar, each in its smallest cell, at chemical potentials midway between those of the film's equilibria with its two neighbouring solids. In rev-vdW-DF2's tests of this slab with Cl, CO and an adatom, a finer k-mesh than the energies' moved an energy of adsorption by up to 0.03 eV (1.9%), a wider cell (where the site was the same) by 0.01 eV (0.7%), and more held layers by 0.05 eV (3.6%), where the percentages are of those energies' mean size. The film is taken to be this form of the crystal, though it may grow in another, or be amorphous.", "method": "Plane-wave PAW DFT in our DFT code. rev-vdW-DF2 made the structures and vibrations, from starts that learned potentials proposed, and r²SCAN+rVV10, optB88-vdW and RPBE are single points on those structures. optB88-vdW is close kin to rev-vdW-DF2, so their agreement shows little, and RPBE has no dispersion, so it binds large fragments too weakly. A star marks what is adsorbed. Each fragment is alone in its cell on a clean face, where a film that grows is crowded and rough. Energies are electronic, with no zero-point energy unless they say so. The slab is Al110Zr30, with its lowest 80 atoms held, in a cell of 2.45 nm² by 27.5 Å, with a dipole correction. Its k-mesh is 2×2 shifted for structures and 2×2 shifted for energies, which are extrapolated from a Gaussian smearing of 0.2 eV. Each energy had a search for lower electronic states. rev-vdW-DF2's also tested for a magnet, and the other methods have spin only where it found one. Wavenumbers are with the slab held still, so by the reduced mass the stretch of a bond to one of its atoms is too low, by up to about half where that atom is much the lighter. Reactants and products are each at their lowest found, and apart, from runs that aren't among those timed here. For a metal complex that any cycle doses, a whole silane, H2, O2, O3 and N2O, that is only among the forms in which it lands from the gas. Atoms count as bonded within 1.22 times the sum of their covalent radii plus 0.1 Å, and hollows of different stacking aren't told apart.", "search": "The learned potential PET-MAD began 36 scans and 80 guesses with the bonds half made, and refined the lowest, which it also tried at 24 other places. Another learned potential climbed from 32 copies of the lowest tops. DFT tried 3 of the lowest paths, and a lower one may exist. Moves between sites and conformers are taken to be faster than the step. One calculator jumped between all these structures, which is the likely cause of any warning on its trajectory's energy.", "known_errors": ["Against 15 barriers of small molecules on Ru, Rh, Ir and NiAl, derived from measurements (three are those of functionals that match molecular beams, one of them RPBE), the mean absolute error was 0.41 eV (46% of the mean size) in rev-vdW-DF2, 0.50 (55%) in r²SCAN+rVV10, 0.35 (39%) in optB88-vdW and 0.16 (18%) in RPBE. On average rev-vdW-DF2 put the 7 from the gas 0.56 eV (77%) too low, the 5 splittings on the surface 0.29 eV (31%) too low and the 3 recombinations 0.28 eV (22%) too high. In rev-vdW-DF2, 29 differences between them of over 0.2 eV (0.87 on average) were 58% off, and 86% had the right sign. So rev-vdW-DF2 missed our pass mark (0.2 eV and 25%, with differences under 50% off and 85% right in sign). RPBE met it. Trends between faces are barely tested. No measured case had a halogen, a precursor or a large ligand, or was on Mo or a silicide.", "In all 26 whole reactions that were checked against tabulated enthalpies (of metal halides, carbonyls and RuO₄), all four methods put the way from the gaseous precursor to the film too far uphill, by a mean 1.6 to 1.9 eV a molecule (47% to 57% of the mean size). Their spread doesn't show this error, and how it's shared among the steps is unknown.", "A random 162 steps were searched again on PET-MAD alone, about three times as hard and from another seed. In rev-vdW-DF2 its top was over 0.1 eV lower (about 14% of a typical barrier) in 24, and that much higher in 11. Only 10 of the lower ones were converged saddles that lead to the products, and those were at most 0.5 eV lower.", "As a test of the program alone, VASP made r²SCAN+rVV10 single points on the same structures for 1099 steps of smaller fragments without spin. Its barriers differed from our DFT code's by a mean 0.004 eV (0.6% of their mean size), and by at most 0.03."], "outcome": "The top is a saddle that was converged on DFT's forces, with a negative curvature along its mode. DFT relaxations from its two sides gave the structures before and after it. Those could stop at 0.05 eV/Å, so either may be a shelf and no true minimum.", "top_above_the_reactants_eV": {"rev-vdW-DF2": 0.78, "r²SCAN+rVV10": 0.91, "optB88-vdW": 0.66, "RPBE": 0.75, "range": "0.25 eV, 32% of their mean size (0.25 eV without RPBE)"}, "reaction_energy_eV": {"rev-vdW-DF2": -0.02, "r²SCAN+rVV10": 0.06, "optB88-vdW": -0.16, "RPBE": -0.58, "range": "0.64 eV, 312% of their mean size (0.22 eV without RPBE)", "signs": "differ"}, "rates": {"about": "By transition-state theory, at kT/h over the highest in free energy of the top and the two sides, with no tunnelling, diffusion or count of equivalent paths. Where two fragments meet, a constant is per site, and is to be multiplied by both coverages. The adsorbate's atoms vibrate harmonically on a rigid slab, with imaginary modes and those under 50 cm⁻¹ raised to that, which understates the entropy of what is loosely bound.", "°C": [200, 300, 400], "forward": {"rev-vdW-DF2_zero_point_change_to_the_top_eV": -0.01, "rev-vdW-DF2_prefactor_over_the_top_at_300_°C_per_s": "1.2e+13", "log10_rate_constant_per_s": {"rev-vdW-DF2": [4.8, 6.3, 7.3], "r²SCAN+rVV10": [3.4, 5.1, 6.3], "optB88-vdW": [6.1, 7.3, 8.2], "RPBE": [5.2, 6.6, 7.5], "range": [2.7, 2.2, 1.9], "range_without_RPBE": [2.7, 2.2, 1.9]}}, "backward": {"rev-vdW-DF2_zero_point_change_to_the_top_eV": 0.0, "rev-vdW-DF2_prefactor_over_the_top_at_300_°C_per_s": "1.0e+12", "log10_rate_constant_per_s": {"rev-vdW-DF2": [3.5, 5.0, 6.0], "r²SCAN+rVV10": [2.9, 4.5, 5.6], "optB88-vdW": [3.3, 4.8, 5.9], "RPBE": [-2.2, 0.3, 2.1], "range": [5.7, 4.7, 3.9], "range_without_RPBE": [0.6, 0.5, 0.4]}}}, "in_rev-vdW-DF2": {"apart": {"Al(C2H5)3*": "Al to 2 Al and 1 Zr; C to 1 Al (×2)", "ZrCpCl3*": "Zr to 4 Al and 1 Zr; Cl to 1 Al (×3)", "Al(C2H5)3Cl*": "C to 1 Al; Cl to 1 Al", "ZrCpCl2*": "Zr to 5 Al; Cl to 1 Al (×2)"}, "along_the_path": {"before": {"eV_against_the_top_on_the_structures_mesh": -0.39, "parting_Zr23–Cl34_Å": 2.65, "forming_Al1–Cl34_Å": 3.42, "bonded": "Al to 2 Al; C to 1 Al; Zr to 5 Al; Cl to 2 Al and 1 Zr; Cl to 1 Al (×2)"}, "top": {"eV_against_the_top_on_the_structures_mesh": 0.0, "parting_Zr23–Cl34_Å": 3.74, "forming_Al1–Cl34_Å": 2.67, "bonded": "Al to 1 Al; C to 1 Al; Zr to 5 Al; Cl to 1 Al (×3)"}, "after": {"eV_against_the_top_on_the_structures_mesh": -0.72, "parting_Zr23–Cl34_Å": 4.72, "forming_Al1–Cl34_Å": 2.35, "bonded": "C to 1 Al; Zr to 5 Al; Cl to 1 Al (×3)"}}, "at_the_top": {"bonds_to_the_slab_Å": {"Al1–Al(s)": [2.82], "C16–Al(s)": [2.34], "Zr23–Al(s)": [2.93, 2.98, 3.03, 3.36, 3.41], "Cl34–Al(s)": [2.32], "Cl35–Al(s)": [2.35], "Cl36–Al(s)": [2.34]}, "own_bonds_Å": {"Al1–C2": 1.99, "C2–C5": 1.53, "Al1–C9": 1.99, "C9–C12": 1.54, "Al1–C16": 2.15, "C16–C19": 1.53, "Zr23–C24": 2.48, "Zr23–C26": 2.49, "C24–C26": 1.42, "Zr23–C28": 2.51, "C26–C28": 1.42, "Zr23–C30": 2.52, "C28–C30": 1.43, "Zr23–C32": 2.5, "C24–C32": 1.42, "C30–C32": 1.42, "Al1–Cl34": 2.67, "Zr23–Cl35": 2.62, "Zr23–Cl36": 2.63}, "bader_charge_e": -1.51, "bader_charges_e": {"Al1": 2.15, "C2": -0.65, "C5": 0.04, "C9": -0.63, "C12": 0.03, "C16": -0.85, "C19": 0.01, "Zr23": 1.58, "C24": -0.14, "C26": -0.14, "C28": -0.17, "C30": -0.17, "C32": -0.14, "Cl34": -0.87, "Cl35": -0.8, "Cl36": -0.79}, "work_function_eV": {"clean": 4.21, "with_it": 4.01}, "largest_move_of_a_slab_atom_Å": 0.25, "wavenumbers_cm-1": "86i 29 43 49 60 61 62 64 74 76 82 90 94 96 106 111 127 129 137 138 171 173 180 202 212 217 221 224 236 243 275 292 293 301 315 316 389 495 510 565 591 593 623 625 792 796 806 823 827 868 885 887 890 899 930 934 943 974 981 991 996 1002 1048 1055 1113 1158 1168 1170 1193 1208 1211 1243 1349 1357 1357 1358 1360 1373 1385 1397 1416 1420 1431 1434 1436 1436 1446 1454 2839 2882 2887 2892 2899 2912 2915 2929 2936 2952 2954 2957 2964 2973 2988 3102 3128 3136 3144 3156", "structure_Å": "Al1 0.00 0.00 2.68; C2 1.54 1.20 3.05; H3 2.24 1.17 2.19; H4 2.10 0.71 3.88; C5 1.22 2.65 3.44; H6 0.76 3.20 2.61; H7 0.51 2.70 4.28; H8 2.13 3.20 3.74; C9 -1.45 -0.32 4.00; H10 -1.78 0.66 4.41; H11 -0.99 -0.85 4.86; C12 -2.67 -1.11 3.51; H13 -3.17 -0.61 2.66; H14 -2.39 -2.11 3.14; H15 -3.43 -1.26 4.30; C16 0.68 -2.02 2.36; H17 -0.17 -2.29 3.01; H18 0.59 -2.81 1.59; C19 2.01 -2.18 3.09; H20 2.02 -1.65 4.05; H21 2.86 -1.78 2.50; H22 2.23 -3.24 3.30; Zr23 -4.48 4.28 1.66; C24 -4.76 4.31 4.12; H25 -4.36 5.18 4.64; C26 -4.03 3.13 3.82; H27 -3.00 2.93 4.07; C28 -4.89 2.26 3.09; H29 -4.65 1.24 2.78; C30 -6.15 2.91 2.95; H31 -7.06 2.47 2.53; C32 -6.06 4.18 3.58; H33 -6.85 4.92 3.62; Cl34 -1.60 1.88 1.67; Cl35 -4.95 6.83 2.05; Cl36 -2.05 5.19 2.13; Al(s) 0.61 -1.17 0.18; Al(s) -4.27 4.46 -1.36; Al(s) -4.33 1.83 -0.04; Al(s) -6.68 3.34 -0.03; Al(s) -1.90 5.56 -0.18; Al(s) -4.37 7.06 -0.22; Al(s) -1.77 0.23 0.04"}}, "notes": ["Whatever has over nine atoms other than H is in a wider cell than the rest. Each energy is taken against its own cell's clean slab."], "run_times": ["a search for a fragment's poses with the learned potential PET-MAD (162 atoms): 4,251 s on 16 vCPUs (Intel Xeon).", "a search for a step's saddles with the learned potential PET-MAD (176 atoms): 9,238 s on 16 vCPUs (Intel Xeon).", "rev-vdW-DF2 search for a saddle and its ends in our DFT code, with the learned potential PET-MAD choosing the steps, 2 runs (176 atoms): 1,681 to 1,865 s each on 16 vCPUs (AMD EPYC).", "rev-vdW-DF2 relaxation of a slab in our DFT code (140 atoms): 65 s on 16 vCPUs (AMD EPYC).", "rev-vdW-DF2 single point on a slab in our DFT code, with a search for lower electronic states, 3 runs (140 to 176 atoms): 54 to 874 s each on 16 vCPUs (AMD EPYC, Intel Xeon).", "r²SCAN+rVV10 single point on a slab in our DFT code, with a search for lower electronic states, 2 runs (140 to 176 atoms): 249 to 318 s each on 16 vCPUs (AMD EPYC, Intel Xeon).", "optB88-vdW single point on a slab in our DFT code, with a search for lower electronic states, 2 runs (140 to 176 atoms): 87 to 89 s each on 16 vCPUs (Intel Xeon).", "RPBE single point on a slab in our DFT code, with a search for lower electronic states, 2 runs (140 to 176 atoms): 33 to 101 s each on 16 vCPUs (AMD EPYC).", "searches for saddles and their ends with a learned potential, and not DFT (176 atoms): 19 s on one shared H100.", "rev-vdW-DF2 force constants of an adsorbate by finite differences in our DFT code, 6 runs (176 atoms): 1,165 to 3,983 s each on 16 vCPUs (AMD EPYC, Intel Xeon)."]}